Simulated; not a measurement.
{"title": "Be (adatom) + Ga (top layer) → Be (top layer) + Ga (adatom), on GaAs(110), with its path", "sort": "an adatom's exchange into the top layer", "process": "epitaxy on GaAs from the vapour, or its doping, pretreatment or contamination", "equation": "Be (adatom) + Ga (top layer) → Be (top layer) + Ga (adatom)", "surface": "GaAs(110): unreconstructed, and the face of cleavage rather than the usual one of growth. It is clean. Before the step it holds one adatom, in the lowest place that was found outside the top layer. The displaced atom ends wherever the lowest path that was found leaves it, which needn't be its own lowest place.", "series": [{"series": "an adatom's exchange into the top layer, as the dopant changes (its sublattice: cation sites; crystal: GaAs; face: (110); cover: none)", "what_changes": "the dopant", "here": "Be"}, {"series": "an adatom's exchange into the top layer, as the crystal changes (dopant: Be; its sublattice: cation sites; face: (110); cover: none)", "what_changes": "the crystal", "here": "GaAs"}], "method": {"slab": "The slab has 5 atomic layers, and was built at the bulk's r²SCAN+rVV10 lattice constants. Its lowest layer is held, as is the underside's ending of H. The top's reconstruction and cover were chosen, and weren't tested against others. For this record DFT relaxed all but the 24 held atoms of the slab's 73 (BeGa₃₀As₃₀H₁₂), in a periodic cell of 11.98 by 11.30 Å at 90° (1.35 nm²) that is 22.5 Å high.", "dft": "Plane-wave PAW DFT in our DFT code, with a cutoff of 510 eV (around which the plane waves fade out), a 2×2 mesh of k-points shifted from Γ by 0.5 and 0.5 of a step, Gaussian smearing of 0.02 eV and a dipole correction. Structures were converged on r²SCAN+rVV10's own forces, to 0.03 eV/Å unless a doubt says otherwise, by our optimiser, in which a learned potential only chooses the next point. Each energy is then a single point with a search for lower electronic states, magnetic ones included. The values in HSE06-D3(BJ), rev-vdW-DF2, RPBE and ωB97M-V are such single points on r²SCAN+rVV10's structures, and not those methods' own minima or saddles. RPBE has no dispersion term, so can put a state that dispersion binds, as it does a large adsorbed molecule, far too high.", "search": "Paths were searched with the potential PET-MAD (PET-MAD-S 1.6, learned from r²SCAN without spin), with D3(BJ) added. It relaxed 32 chains of images to 2 given ends, and found 32 paths, repeats included. 2 of the lowest paths were then tried in DFT. The record gives one that runs downhill from the gas if there is one, and otherwise the lowest, preferring those without side reactions. Each saddle has a negative curvature in DFT, and was followed down on both sides. A lower path, or another reaction altogether, may exist.", "zero_point_terms": "They are harmonic, from the vibrations of 6 atoms at and around the reacting bonds, with all the others held. Each is for r²SCAN+rVV10's own states, and needn't suit a method whose value is between others.", "warnings": "The optimiser's points go through the program's interface for dynamics, which can warn of a trajectory's energy whenever the search jumps to an unrelated structure. A real change of electronic state at a given structure shows against its single point, and is then listed as a doubt."}, "known_errors": ["This sort of step hasn't been checked against measurements. Where 17 of our saddles' energies from the gas were set against experiments, mostly for small molecules on silicon and metals, r²SCAN+rVV10 was off by 0.38 eV on average (70% of their mean size), and too low in 16. On the same structures the error was 0.30 eV (55%) in rev-vdW-DF2, 0.28 eV (51%) in RPBE.", "In 94 random steps of this kind, a second search with two to four times the tries found a path more than 0.1 eV lower, or one with no barrier, in 6, where barriers averaged 1.0 eV. Six slower ones hadn't ended, and neither search can find a mechanism that wasn't among its routes.", "On our structures, mostly of non-metals, VASP's single points repeated 133 of r²SCAN+rVV10's barriers to 0.008 eV on average (1% of their mean size), and 159 reaction energies to 0.012 eV (1%). A finer k-mesh moved such values by under 0.01 eV on average (under 1%), and by 0.17 eV at most.", "Energies are electronic ones, extrapolated to no smearing, with no zero-point, thermal or entropy terms and no spin–orbit coupling. They hold for this slab and coverage, and the slab's size wasn't varied for this case."], "reacting_bonds": {"site_and_mechanism": "the Be adatom takes a top Ga atom's place, and pushes it out onto the surface"}, "outcome": "Two saddles were found on the path.", "values": [{"quantity": "barrier", "definition": "The energy of saddle 1 less that of the surface before the step. It's the path's largest rise from a minimum to a later saddle.", "eV": {"r²SCAN+rVV10": 0.32, "HSE06-D3(BJ)": 0.31, "rev-vdW-DF2": 0.22, "RPBE": 0.2, "ωB97M-V": 0.39}, "agreement": "The slab's 4 methods with dispersion span 0.17 eV, or 53% of r²SCAN+rVV10's value.", "zero_point_term_to_add_eV": {"r²SCAN+rVV10": -0.01}}, {"quantity": "reverse barrier", "definition": "The energy of saddle 1 less that of the path's end. It's the largest such rise on the way back from the path's end.", "eV": {"r²SCAN+rVV10": 1.03, "HSE06-D3(BJ)": 1.16, "rev-vdW-DF2": 1.15, "RPBE": 1.12, "ωB97M-V": 1.27}, "agreement": "The slab's 4 methods with dispersion span 0.24 eV, or 23% of r²SCAN+rVV10's value.", "zero_point_term_to_add_eV": {"r²SCAN+rVV10": -0.01}}, {"quantity": "reaction energy", "definition": "The energy of the path's end less that of the surface before the step. It's negative where the step releases energy. The product is the minimum in which this path ends, and may not be the lowest.", "eV": {"r²SCAN+rVV10": -0.71, "HSE06-D3(BJ)": -0.85, "rev-vdW-DF2": -0.93, "RPBE": -0.92, "ωB97M-V": -0.88}, "agreement": "The slab's 4 methods with dispersion agree on the sign, and span 0.22 eV, or 31% of r²SCAN+rVV10's value. RPBE, without dispersion, has the same sign as r²SCAN+rVV10.", "zero_point_term_to_add_eV": {"r²SCAN+rVV10": 0.0}}, {"quantity": "reaction energy to the lowest product found", "definition": "The same equation's energy, to the lowest product of this equation alone that DFT met in its search for paths, relaxed again. This case's series take this value. In it Ga4 is bonded to Ga10, As1, As2 and As22; Be73 is bonded to As16, As2 and As1.", "eV": {"r²SCAN+rVV10": -1.12, "HSE06-D3(BJ)": -1.19, "rev-vdW-DF2": -1.22, "RPBE": -1.22, "ωB97M-V": -1.09}, "agreement": "The slab's 4 methods with dispersion agree on the sign, and span 0.13 eV, or 12% of r²SCAN+rVV10's value. RPBE, without dispersion, has the same sign as r²SCAN+rVV10."}], "rate_constants": {"about": "log₁₀ of rates in s⁻¹ over one saddle at one site, by harmonic transition-state theory. Each takes its method's energies, and r²SCAN+rVV10's quantum vibrations of the atoms that the zero-point terms cover, with those under 50 cm⁻¹ raised to that. The spread is that of the methods with dispersion. It isn't the whole error, since tunnelling, other paths, anharmonic motion and the other atoms' entropy are left out. None is given where a barrier is too low for the theory, or from a molecule that the method binds by under 3kT. They haven't been checked against measurements, and aren't rates of growth or etching.", "tables": [{"of": "From the surface before the step over saddle 1.", "rates": [{"celsius": 400, "log10_per_second": {"r²SCAN+rVV10": 10.3, "HSE06-D3(BJ)": 10.4, "rev-vdW-DF2": 11.1, "RPBE": 11.2, "ωB97M-V": 9.8}, "spread_in_decades": 1.3}, {"celsius": 550, "log10_per_second": {"r²SCAN+rVV10": 10.8, "HSE06-D3(BJ)": 10.9, "rev-vdW-DF2": 11.4, "RPBE": 11.5, "ωB97M-V": 10.3}, "spread_in_decades": 1.1}, {"celsius": 700, "log10_per_second": {"r²SCAN+rVV10": 11.1, "HSE06-D3(BJ)": 11.2, "rev-vdW-DF2": 11.6, "RPBE": 11.7, "ωB97M-V": 10.7}, "spread_in_decades": 0.9}]}, {"of": "Backwards from the path's end over saddle 1.", "rates": [{"celsius": 400, "log10_per_second": {"r²SCAN+rVV10": 4.6, "HSE06-D3(BJ)": 3.6, "rev-vdW-DF2": 3.7, "RPBE": 3.9, "ωB97M-V": 2.8}, "spread_in_decades": 1.8}, {"celsius": 550, "log10_per_second": {"r²SCAN+rVV10": 6.0, "HSE06-D3(BJ)": 5.2, "rev-vdW-DF2": 5.3, "RPBE": 5.5, "ωB97M-V": 4.5}, "spread_in_decades": 1.5}, {"celsius": 700, "log10_per_second": {"r²SCAN+rVV10": 7.0, "HSE06-D3(BJ)": 6.3, "rev-vdW-DF2": 6.3, "RPBE": 6.5, "ωB97M-V": 5.7}, "spread_in_decades": 1.3}]}]}, "notes": ["HSE06-D3(BJ)'s values are less sure, since the program warned of the path's end (dispersion reference change)."], "states": {"about": "All of these are r²SCAN+rVV10's, unless a key names another method. An atom's number is its place in the cell, and a bonded neighbour is any atom within about 1.3 times the sum of the covalent radii, which at a saddle can be a mere contact. Energies count from the surface before the step, with any arriving gas far away. An imaginary wavenumber is from DFT's curvature along a direction that the optimiser's model gave, so its size is a lower limit. A slab's gap and edges are those of the whole thin slab at its k-points, surface states and underside included, so they aren't the material's own. Those points omit Γ, so they can overstate even the slab's gap, and serve only to compare states. The dipole is the whole cell's, and is positive where its positive end is on top.", "in_order": [{"state": "the surface before the step", "is": "a minimum", "energy_eV": 0.0, "bonded_neighbours_Å": {"Be73": "As8 2.23, Ga4 2.24", "Ga4": "Be73 2.24, As2 2.51, As1 2.51, As16 2.53"}, "bader_charges_e": {"Be73": 1.38, "Ga4": -0.13}, "gap_eV": {"r²SCAN+rVV10": 1.56, "HSE06-D3(BJ)": 1.93}, "band_edges_from_the_vacuum_eV": {"r²SCAN+rVV10": {"highest_filled": -5.23, "lowest_empty": -3.67}, "HSE06-D3(BJ)": {"highest_filled": -5.39, "lowest_empty": -3.46}}, "dipole_e_Å": -0.06}, {"state": "the path's start", "is": "a minimum", "energy_eV": 0.0}, {"state": "saddle 1", "is": "a saddle", "energy_eV": 0.32, "imaginary_wavenumber_per_cm": 110, "bonded_neighbours_Å": {"Be73": "Ga4 2.15, As16 2.31, As8 2.42", "Ga4": "Be73 2.15, As1 2.44, As2 2.67, As16 2.83"}, "bader_charges_e": {"Be73": 1.5, "Ga4": -0.1}, "gap_eV": {"r²SCAN+rVV10": 1.37, "HSE06-D3(BJ)": 1.71}, "dipole_e_Å": -0.12, "other_bonds_since_the_reactants": "As16–Be73 formed"}, {"state": "intermediate 1", "is": "a minimum", "energy_eV": 0.04, "other_bonds_since_the_reactants": "As2–Be73 and As16–Be73 formed, and As2–Ga4, Ga4–As16 and As8–Be73 parted"}, {"state": "saddle 2", "is": "a saddle", "energy_eV": 0.09, "imaginary_wavenumber_per_cm": 77, "bonded_neighbours_Å": {"Be73": "As2 2.11, As16 2.12, Ga4 2.39", "Ga4": "Be73 2.39, As1 2.52"}, "bader_charges_e": {"Be73": 1.55, "Ga4": 0.27}, "gap_eV": {"r²SCAN+rVV10": 1.49, "HSE06-D3(BJ)": 1.87}, "dipole_e_Å": -0.08, "other_bonds_since_the_reactants": "As2–Be73 and As16–Be73 formed, and As2–Ga4, Ga4–As16 and As8–Be73 parted"}, {"state": "the path's end", "is": "a minimum", "energy_eV": -0.71, "bonded_neighbours_Å": {"Be73": "As16 2.25, As2 2.25, As1 2.25", "Ga4": "As7 2.90, As16 2.93, As8 2.95"}, "bader_charges_e": {"Be73": 1.54, "Ga4": 0.47}, "gap_eV": {"r²SCAN+rVV10": 1.59, "HSE06-D3(BJ)": 1.96}, "dipole_e_Å": -0.01, "other_bonds_since_the_reactants": "As1–Be73, As2–Be73, Ga4–As7, Ga4–As8 and As16–Be73 formed, and As1–Ga4, As2–Ga4, Ga4–Be73 and As8–Be73 parted"}]}, "structures": {"about": "Positions in Å of the reacting groups and the atoms that hold them, with the vacuum along +z. The slab is periodic in its plane, so two bonded atoms may be printed a cell apart. The minima and saddles are r²SCAN+rVV10's.", "the path's start": "As1 0.13 1.32 15.58; As2 3.99 1.19 15.52; Ga4 2.12 2.85 15.41; As7 -0.03 6.74 15.47; As8 3.86 6.82 15.31; As16 1.99 4.08 13.21; Be73 2.85 4.91 15.89", "saddle 1": "As1 -0.10 1.13 15.59; As2 3.88 1.50 15.49; Ga4 1.60 2.87 15.73; As7 -0.07 6.72 15.49; As8 3.89 6.57 15.33; As16 1.99 4.12 13.22; Be73 3.14 4.27 15.22", "saddle 2": "As1 -0.16 1.09 15.57; As2 3.94 1.21 15.48; Ga4 1.20 3.13 16.16; As7 0.00 6.79 15.50; As8 4.00 6.78 15.47; As16 2.02 4.17 13.20; Be73 2.91 2.79 14.54", "the path's end": "As1 0.15 1.30 15.46; As2 3.85 1.30 15.46; Ga4 1.96 4.74 16.14; As7 0.06 6.80 15.40; As8 3.94 6.80 15.41; As16 2.00 4.08 13.29; Be73 2.00 2.40 14.79"}, "run_times": ["relaxations with the learned potential PET-MAD and D3(BJ), 6 runs (73 atoms): 27 to 91 s each on 8 vCPUs (AMD EPYC).", "r²SCAN+rVV10 relaxation in our DFT code, with the learned potential PET-MAD choosing the steps, 8 runs (73 atoms): 77 to 491 s each on 16 vCPUs (AMD EPYC, Intel Xeon).", "r²SCAN+rVV10 single point in our DFT code, with a search for lower electronic states, 20 runs (73 atoms): 98 to 529 s each on 16 vCPUs (AMD EPYC, Intel Xeon).", "search for the step's paths with the learned potential PET-MAD and D3(BJ), 2 runs (73 atoms): 2,235 to 2,969 s each on 16 vCPUs (AMD EPYC).", "r²SCAN+rVV10 search for saddles and their ends in our DFT code, with the learned potential PET-MAD choosing the steps, 2 runs (73 atoms): 2,145 to 2,605 s each on 16 vCPUs (AMD EPYC).", "rev-vdW-DF2 single point in our DFT code, with a search for lower electronic states, 2 runs (73 atoms): 105 to 149 s each on 16 vCPUs (AMD EPYC, Intel Xeon).", "RPBE single point in our DFT code, with a search for lower electronic states, 2 runs (73 atoms): 100 to 162 s each on 16 vCPUs (AMD EPYC, Intel Xeon).", "HSE06-D3(BJ) single point in our DFT code, with a search for lower electronic states (73 atoms): 21 s on one H200.", "ωB97M-V single point in our DFT code, with a search for lower electronic states (73 atoms): 53 s on one H200.", "rev-vdW-DF2 single points on 3 structures in our DFT code, with a search for lower electronic states (73 atoms): 259 s on 16 vCPUs (AMD EPYC).", "RPBE single points on 3 structures in our DFT code, with a search for lower electronic states (73 atoms): 760 s on 16 vCPUs (Intel Xeon).", "HSE06-D3(BJ) single points on 3 structures in our DFT code, with a search for lower electronic states (73 atoms): 59 s on one H200.", "ωB97M-V single points on 3 structures in our DFT code, with a search for lower electronic states (73 atoms): 156 s on one H200.", "r²SCAN+rVV10 force constants by finite differences in our DFT code, 9 runs (73 atoms): 494 to 1,070 s each on 16 vCPUs (AMD EPYC, Intel Xeon).", "rev-vdW-DF2 single points on 5 structures in our DFT code, with a search for lower electronic states (73 atoms): 323 s on 16 vCPUs (AMD EPYC).", "RPBE single points on 5 structures in our DFT code, with a search for lower electronic states (73 atoms): 440 s on 16 vCPUs (AMD EPYC).", "HSE06-D3(BJ) single points on 5 structures in our DFT code, with a search for lower electronic states (73 atoms): 126 s on one H100.", "ωB97M-V single points on 5 structures in our DFT code, with a search for lower electronic states (73 atoms): 334 s on one H100.", "HSE06-D3(BJ) single point in our DFT code, with a search for lower electronic states (73 atoms): 28 s on one H100.", "ωB97M-V single point in our DFT code, with a search for lower electronic states (73 atoms): 50 s on one H100."]}